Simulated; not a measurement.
{"formula": "YIr2", "space_group": "Fd-3m", "property": "surface energy and work function", "of": {"face": "(1 1 0)", "termination": "half a plane of Ir, with YIr at 1.33 Å beneath it as cut"}, "method": {"name": "r²SCAN on a slab", "program": "dft", "known_error": "In our r²SCAN tests, work functions were 0.2 eV too low on average and up to 0.7 (37 faces of 16 crystals), and five elements' mean surface energies within 21% of measurement; compounds' are untested."}, "notes": ["The surface stress is rough: in our test on one face of a metal, it went from 0.8 to 1.9 N/m with the mesh and the thickness.", "The cut leaves half of one plane on each side, and a face that ends in a whole plane can have very different values.", "The cut breaks 34.8 Y–Ir (3.13 Å), 14.9 Ir–Ir (2.67 Å) and 5.0 Y–Y (3.26 Å) bonds per nm², for the two new faces together.", "The slab is bare and stoichiometric. A learned potential (PET-OMat) chose its cut and starting positions, from which r²SCAN relaxed it. A reconstruction may have been missed, and no other thickness was tried.", "The values leave out spin–orbit coupling."], "caution": "The crystal's structure or ground state is in some doubt; see the notes after the results.", "structure": {"origin_choice": 2, "cell": {"a": 7.539}, "sites": [["Y", "8a", 0.125, 0.125, 0.125], ["Ir", "16d", 0.5, 0.5, 0.5]], "relaxed_in": "r²SCAN", "starting_structure": "a measured one from the Crystallography Open Database", "slab": {"atoms": 30, "thickness_A": 13.3, "surface_cell": {"a": 5.33, "b": 7.54, "gamma": 90.0}}}, "values": {"surface_energy_J_per_m2": 2.2, "work_function_eV": 4.16, "tensile_surface_stress_averaged_over_directions_N_per_m": 2.0, "outer_atoms_move_out_from_slab_middle_A": {"Ir": -0.21}}, "ground_state": {"method": "r²SCAN", "program": "dft", "energy_above_hull_meV_per_atom": 0, "magnetic_order": "none"}, "notes_on_the_results": {"notes": ["Another cut of this face gives 2.28 J/m², as the mean of its two sides.", "The remaining notes are on the crystal's structure and ground state.", "Spin–orbit coupling takes the ground state's density of states at the Fermi level from 0.52 to 0.73 per eV per atom. So large a change may come from a sharp peak, and is then unreliable."]}, "run_times": {"this_property": ["The learned potential PET-OMat, first guess at the structure, which DFT may not use (6 atoms): 11 s on 4 vCPUs (Intel Xeon).", "The learned potential PET-OMat, screening and relaxations of candidate slabs, 4 runs (at most 112 atoms): from 33 s (1 face) to 2.3 min (7 faces) on 16 vCPUs, summing to 4.0 min.", "r²SCAN relaxation in a fixed cell, 4 runs (cell with vacuum): from 32 s (24 atoms, 49 k-points, 6 steps) to 92 s (48 atoms, 28 k-points, 5 steps) on 16 vCPUs, summing to 3.5 min.", "r²SCAN relaxation in a fixed cell, 2 runs (cell with vacuum, 6 steps): 2.4 min (30 atoms, 35 k-points) and 2.8 min (24 atoms, 49 k-points) on 4 vCPUs (Intel Xeon 6975P-C).", "r²SCAN relaxation in a fixed cell (48 atoms, 25 k-points, cell with vacuum, 6 steps): 5 s on one H100 GPU.", "r²SCAN single point, 3 runs (cell with vacuum): from 29 s (24 atoms, 121 k-points) to 2.1 min (48 atoms, 66 k-points) on 16 vCPUs (Intel Xeon), summing to 4.1 min.", "r²SCAN single point, 10 runs: from 39 s (6 atoms, 1,815 k-points) to 8.2 min (48 atoms, 66 k-points, cell with vacuum) on 4 vCPUs, summing to 34 min.", "Together these used 5.7 vCPU-hours and 5 s of an H100.", "These runs were for 7 cuts of its faces together."]}}